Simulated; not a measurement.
{"formula": "Sn3Se2S2", "space_group": "C2/m", "property": "Seebeck coefficient against doping and temperature", "of": {"carriers": "holes"}, "method": {"name": "Boltzmann equation at a constant relaxation time, on HSE06's bands with spin–orbit coupling, as our own script fitted them to its levels and r²SCAN's", "program": "The DFT code and BoltzTraP2 26.3.1", "known_error": "In our tests on 16 doped crystals with gaps under 1 eV in r²SCAN, it missed 66 measured coefficients by 20 μV/K in the median, and nine in ten by under 70. Our checks add no k-points between the lines that a note describes, so a value can occasionally be off by several times what they show, above all where many bands cross near an edge, as in a supercell."}, "notes": ["Each mass is that of one parabolic band with as many holes and the same conductivity or Seebeck coefficient. Those are of the holes alone, and count the undoped crystal's own among them.", "The values without an axis are for grains of all orientations side by side. In so low a symmetry the axes are the conductivity's principal ones, which are found anew at each doping and temperature.", "While one sign of carrier conducts, the coefficient depends on how the relaxation time changes with energy, and not on its length. The second set of values has scattering in proportion to the density of states, which in doped crystals missed measurements by more, nearly always falling short, and sometimes had the wrong sign.", "The highest power factor is sought among the dopings of 10¹⁷ to 10²¹ per cm³ that give the coefficient the carriers' own sign, and leave the Fermi level within 0.5 eV of the gap.", "Doping only moves the Fermi level in the static crystal's bands, which is crude at 10²¹ per cm³. Phonon drag and polarons are left out, and whether the crystal can be so doped or so heated isn't calculated."], "caution": "Some of these results are doubtful; see the notes after them.", "structure": {"cell": {"a": 12.36, "b": 3.861, "c": 9.126, "beta": 116.39}, "sites": [["Sn", "2a", 0, 0, 0], ["Sn", "4i", 0.206, 0, 0.7266], ["Se", "4i", 0.1508, 0, 0.3156], ["S", "4i", 0.3713, 0, 0.0372]], "relaxed_in": "r²SCAN+rVV10", "starting_structure": "a calculated one from the Alexandria database"}, "values": {"net_doping_per_cm3": [1e+18, 1e+19, 1e+20, 1e+21], "seebeck_coefficient_microvolt_per_K": {"300 K": [533, 336, 146, 32], "600 K": [609, 411, 217, 66], "900 K": [429, 457, 265, 100]}, "seebeck_coefficient_with_scattering_by_density_of_states_microvolt_per_K": {"300 K": [508, 310, 122, -10], "600 K": [572, 374, 178, 7], "900 K": [62, 402, 215, 37]}, "seebeck_coefficient_by_axis_microvolt_per_K": {"best conducting": {"300 K": [526, 329, 139, 19], "600 K": [596, 398, 203, 40], "900 K": [569, 438, 243, 147]}, "second": {"300 K": [532, 334, 145, 55], "600 K": [603, 405, 210, 108], "900 K": [316, 504, 314, 67]}, "third": {"300 K": [555, 358, 168, 19], "600 K": [645, 447, 253, 43], "900 K": [353, 440, 248, 68]}}, "conductivity_over_relaxation_time_1e18_per_ohm_m_s": {"300 K": [0.029, 0.29, 2.9, 22], "600 K": [0.027, 0.27, 2.7, 20], "900 K": [0.031, 0.24, 2.4, 18]}, "conductivity_over_relaxation_time_by_axis_1e18_per_ohm_m_s": {"best conducting": {"300 K": [0.046, 0.46, 4.5, 27], "600 K": [0.041, 0.41, 3.9, 23], "900 K": [0.038, 0.34, 3.2, 22]}, "second": {"300 K": [0.024, 0.24, 2.4, 23], "600 K": [0.022, 0.22, 2.2, 23], "900 K": [0.029, 0.2, 2.1, 20]}, "third": {"300 K": [0.016, 0.16, 1.7, 16], "600 K": [0.018, 0.19, 1.9, 14], "900 K": [0.026, 0.19, 1.8, 12]}}, "undoped_seebeck_coefficient_microvolt_per_K": {"600 K": -389, "900 K": -292}, "undoped_seebeck_coefficient_with_scattering_by_density_of_states_microvolt_per_K": {"600 K": -715, "900 K": -501}, "undoped_seebeck_coefficient_by_axis_microvolt_per_K": {"best conducting": {"600 K": -652, "900 K": -432}, "second": {"600 K": -479, "900 K": -376}, "third": {"600 K": 450, "900 K": 237}}, "undoped_conductivity_over_relaxation_time_1e18_per_ohm_m_s": {"600 K": 0.00072, "900 K": 0.025}, "undoped_conductivity_over_relaxation_time_by_axis_1e18_per_ohm_m_s": {"best conducting": {"600 K": 0.00097, "900 K": 0.035}, "second": {"600 K": 0.00079, "900 K": 0.027}, "third": {"600 K": 0.00039, "900 K": 0.014}}, "undoped_carriers_of_each_sign_per_cm3": {"600 K": 7200000000000000.0, "900 K": 2.7e+17}, "fermi_level_below_the_valence_band_top_eV": {"300 K": [-0.1, -0.04, 0.04, 0.26], "600 K": [-0.25, -0.13, 0.01, 0.24], "900 K": [-0.42, -0.24, -0.05, 0.21]}, "conductivity_mass_in_electron_masses": {"300 K": [0.98, 0.98, 0.99, 1.3], "600 K": [1.0, 1.0, 1.1, 1.4], "900 K": [1.2, 1.2, 1.2, 1.5]}, "seebeck_mass_in_electron_masses": {"300 K": [1.4, 1.4, 1.3, 1.1], "600 K": [1.2, 1.2, 1.2, 1.1], "900 K": [1.2, 1.2, 1.2, 1.2]}, "highest_power_factor_over_relaxation_time_1e10_W_per_m_K2_s": {"300 K": 6.1, "600 K": 14, "900 K": 21}, "doping_at_that_power_factor_per_cm3": {"300 K": 9e+19, "600 K": 2e+20, "900 K": 4e+20}, "seebeck_coefficient_at_that_power_factor_microvolt_per_K": {"300 K": 155, "600 K": 157, "900 K": 163}, "gap_of_these_bands_eV": 0.94}, "ground_state": {"method": "r²SCAN+rVV10", "program": "dft", "energy_above_hull_meV_per_atom": 44, "magnetic_order": "none"}, "notes_on_the_results": {"notes": ["The bands are r²SCAN's, corrected by a fit to HSE06's own levels at 53 k-points. Near the edges the fit misses a point that is left out of it by about 2 meV, on average.", "The bands have a gap of 0.94 eV, against a gap of 0.61 eV in r²SCAN with spin–orbit coupling. HSE06 was made self-consistent on a thin k-mesh, which can widen a narrow gap by about 0.05 eV.", "Within 0.3 eV of their top, the valence bands have maxima at the zone-boundary point k = (1, 0, −0.5) (one valley). Here k is in the reciprocal axes of the conventional cell. Valleys with a barrier of under 15 meV between them count as one. Where two bands cross, the interpolation can make the crossing look like a valley.", "The sums count the calculated bands' states within 1.2 eV of the band edges, with BoltzTraP2's limit on the Fermi function's argument (fd._FD_XMAX) set to 60. For the second set, our script finds the mean squared velocity at each energy in bins of 0.005 meV, on up to eight randomly shifted k-meshes.", "BoltzTraP2 interpolated the bands from 1,487 k-points that symmetry leaves distinct, and misses further points near the edges by about 1 meV. The crystal's lattice planes lie up to 8.2 Å apart, so each k-point near a band edge was put on a line of 16 across the zone, at right angles to those planes. As a check, the sums were repeated with lines of half as many, and with a Fourier series that is smoother from one line to the next, each time with other random shifts. That changes the given tables of Seebeck coefficients and conductivities by 1% or less, with a coefficient's size taken as at least 86 μV/K and at most 500.", "The undoped crystal's own electrons and holes change the coefficient by 10 μV/K or more up to 10¹⁸ per cm³ at 900 K, and the second set's often at heavier doping and lower temperature too. Those values hang on the gap, and on giving electrons and holes the same relaxation time.", "The undoped values hang on the gap, and the coefficient above all on the assumption that electrons and holes have the same relaxation time. At 600 K they hold only for a perfect crystal, since a real one's defects can outnumber so few carriers. At 300 K so few carriers cross the gap that they aren't given.", "The remaining notes are on the crystal's structure and ground state.", "The crystal's relaxation began in space group P-1 with 7 atoms in the primitive cell, and ended within 0.03 Å of the higher symmetry of space group C2/m.", "At its size, the gap in r²SCAN+rVV10 is typically 20 to 40% too narrow, by our tests, and can be under half the real one."]}, "run_times": {"this_property": ["r²SCAN single point (7 atoms, 60 k-points): 9 s on 4 vCPUs (AMD EPYC).", "r²SCAN single point (7 atoms, 240 k-points): 9 s on 16 vCPUs (AMD EPYC).", "r²SCAN single point with band energies (7 atoms, 120 k-points, bands at 365 k-points): 13 s on 16 vCPUs (AMD EPYC).", "r²SCAN single point with band energies (7 atoms, 120 k-points, bands at 45 k-points): 15 s on 4 vCPUs (AMD EPYC).", "r²SCAN+SOC single point with band energies, 6 runs (7 atoms, 112 k-points): from 12 s (bands at 14 k-points) to 66 s (bands at 122 k-points) on 16 vCPUs, summing to 2.7 min.", "Gaussian-process model of a hybrid's correction to the bands, 3 runs: 1 to 2 s each on 4 vCPUs (Intel Xeon), summing to 4 s.", "HSE06+SOC single point with band energies, 2 runs (7 atoms, 24 k-points, light settings): 50 s (bands at 17 k-points) and 75 s (bands at 22 k-points) on 16 vCPUs (AMD EPYC).", "r²SCAN+SOC single point with band energies, 6 runs (7 atoms, 112 k-points, bands at 167 k-points): 48 to 60 s each on 16 vCPUs (Intel Xeon), summing to 5.5 min.", "BoltzTraP2, band interpolation and Boltzmann transport, 3 runs (7 atoms, 5 bands): from 14 s (1,055 irreducible k-points) to 19 s (1,487 irreducible k-points) on 4 vCPUs (AMD EPYC), summing to 50 s.", "BoltzTraP2, band interpolation and search for valleys (7 atoms, 5 bands, 491 irreducible k-points): 6 s on 4 vCPUs (AMD EPYC).", "Together these used 2.9 vCPU-hours."]}}